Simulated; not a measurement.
{"fragment": "PF3", "formula": "PF3", "face": "Pt(111)", "about": "Part of a network of reactions for the thermal atomic layer deposition of Pt on itself. The slab was cut from the crystal at rev-vdW-DF2's lattice (a = 3.954 Å), and is 6.8 Å thick, with its lowest 50% of atoms held. In rev-vdW-DF2's tests of this slab with Cl, CO and an adatom, a finer k-mesh than the energies' moved an energy of adsorption by up to 0.02 eV (1.5%), a wider cell (where the site was the same) by 0.03 eV (1.7%), and more held layers by 0.04 eV (2.7%), where the percentages are of those energies' mean size.", "method": "Plane-wave PAW DFT. rev-vdW-DF2 made the structures and vibrations, from starts that learned potentials proposed, and r²SCAN+rVV10, optB88-vdW and RPBE are single points on those structures. optB88-vdW is close kin to rev-vdW-DF2, so their agreement shows little, and RPBE has no dispersion, so it binds large fragments too weakly. A star marks what is adsorbed. Each fragment is alone in its cell on a clean face, where a film that grows is crowded and rough. Energies are electronic, with no zero-point energy unless they say so. The slab is Pt76, with its lowest 38 atoms held, in a cell of 1.29 nm² by 22.5 Å, with a dipole correction. Its k-mesh is 2×2 shifted for structures and 3×3 shifted for energies, which are extrapolated from a Gaussian smearing of 0.2 eV. Each energy had a search for lower electronic states. rev-vdW-DF2's also tested for a magnet, and the other methods have spin only where it found one. Free molecules and solids were relaxed in rev-vdW-DF2 too, in cells and meshes of their own, and each method has one cutoff for them and the slab. Atoms count as bonded within 1.22 times the sum of their covalent radii plus 0.1 Å, and hollows of different stacking aren't told apart. Wavenumbers are with the slab held still, so by the reduced mass the stretch of a bond to one of its atoms is too low, by up to about half where that atom is much the lighter.", "search": "The learned potential PET-MAD relaxed 112 starts, which were made by docking it at random sites. It then tried 64 changes to the lowest. Another learned potential relaxed 144 more starts. DFT relaxed 5 of the proposed structures.", "known_errors": ["Against 9 binding energies of H, O and small molecules on Ru, Rh and Ir, derived from measurements, the mean absolute error was 0.33 eV (29% of the mean size) in rev-vdW-DF2, 0.49 (43%) in r²SCAN+rVV10, 0.33 (29%) in optB88-vdW and 0.29 (25%) in RPBE. In rev-vdW-DF2, all of them were too strong. RPBE's error is mostly that of NH₃ and two alkanes, which it binds too weakly or not at all. In rev-vdW-DF2, 7 differences between them of over 0.2 eV (0.61 on average) were 25% off, and 100% had the right sign. So rev-vdW-DF2 missed our pass mark (0.2 eV and 25%, with differences under 50% off and 85% right in sign). Trends between faces are barely tested. No measured case had a halogen, a precursor or a large ligand, or was on Mo or a compound.", "A random 75 early fragments were searched again, about three times as hard and from another seed. In rev-vdW-DF2 that found a state over 0.1 eV lower (3% of a mean formation energy) in 6 of them, by at most 0.8 eV. The larger ones among them had had about 50 to 65 starts on PET-MAD, where later ones have 112."], "adsorption_energy_eV": {"reaction": "PF3(g) → PF3*", "rev-vdW-DF2": -1.74, "r²SCAN+rVV10": -2.27, "optB88-vdW": -1.72, "RPBE": -1.08, "range": "1.19 eV, 70% of their mean size (0.55 eV without RPBE)", "signs": "agree"}, "formation_energy_eV": {"reaction": "3 HF(g) + PH3(g) → PF3* + 3 H2(g)", "rev-vdW-DF2": -3.14, "r²SCAN+rVV10": -3.67, "optB88-vdW": -3.26, "RPBE": -2.09, "range": "1.58 eV, 52% of their mean size (0.53 eV without RPBE)", "signs": "agree"}, "desorption": {"about": "Whole, by detailed balance with an ideal gas, assuming that every collision sticks with no barrier, on 15 sites a nm². It may react sooner. The adsorbate's atoms vibrate harmonically on a rigid slab, with imaginary modes and those under 50 cm⁻¹ raised to that, which understates the entropy of what is loosely bound.", "°C": [200, 300, 400], "rev-vdW-DF2_zero_point_change_on_adsorbing_eV": 0.06, "free_energy_of_adsorption_at_10_Pa_eV": {"rev-vdW-DF2": [-0.45, -0.2, 0.05], "r²SCAN+rVV10": [-0.99, -0.73, -0.49], "optB88-vdW": [-0.43, -0.17, 0.07], "RPBE": [0.21, 0.46, 0.71]}, "log10_rate_constant_per_s": {"rev-vdW-DF2": [-0.9, 2.1, 4.2], "r²SCAN+rVV10": [-6.6, -2.6, 0.2], "optB88-vdW": [-0.6, 2.4, 4.4], "RPBE": [6.2, 8.0, 9.2], "range": [12.8, 10.6, 9.0], "range_without_RPBE": [6.0, 5.0, 4.2]}}, "in_rev-vdW-DF2": {"bonded": "P to 1 Pt", "bonds_to_the_slab_Å": {"P2–Pt(s)": [2.15]}, "own_bonds_Å": {"F1–P2": 1.56, "P2–F3": 1.56, "P2–F4": 1.56}, "bader_charge_e": 0.28, "bader_charges_e": {"F1": -0.79, "P2": 2.65, "F3": -0.79, "F4": -0.79}, "work_function_eV": {"clean": 5.95, "with_it": 5.74}, "d_band_centre_of_the_bonded_atoms_when_clean_eV": -2.18, "largest_move_of_a_slab_atom_Å": 0.18, "wavenumbers_cm-1": "10 38 39 190 190 212 351 351 503 844 864 864", "poses_and_their_eV_above_it_on_the_structures_mesh": [["P to 1 Pt", 0.0], ["P to 3 Pt", 0.2]], "structure_Å": "F1 0.00 0.00 3.07; P2 0.93 1.02 2.33; F3 0.51 2.32 3.08; F4 2.27 0.72 3.07; Pt(s) 0.93 1.03 0.18"}, "run_times": ["a search for a fragment's poses with the learned potential PET-MAD (80 atoms): 526 s on 16 vCPUs (AMD EPYC).", "relaxations with a learned potential, and not DFT (80 atoms): 20 s on one shared H100.", "rev-vdW-DF2 relaxation of a slab, 6 runs (76 to 80 atoms): 50 to 429 s each on 16 vCPUs (AMD EPYC, Intel Xeon).", "rev-vdW-DF2 single point on a slab, with a search for lower electronic states, 3 runs (76 to 80 atoms): 46 to 482 s each on 16 vCPUs (AMD EPYC, Intel Xeon).", "r²SCAN+rVV10 single point on a slab, with a search for lower electronic states, 2 runs (76 to 80 atoms): 208 to 239 s each on 16 vCPUs (AMD EPYC).", "optB88-vdW single point on a slab, with a search for lower electronic states, 2 runs (76 to 80 atoms): 71 to 78 s each on 16 vCPUs (AMD EPYC).", "RPBE single point on a slab, with a search for lower electronic states, 2 runs (76 to 80 atoms): 78 to 82 s each on 16 vCPUs (AMD EPYC, Intel Xeon).", "rev-vdW-DF2 force constants of an adsorbate by finite differences in the DFT code (80 atoms): 726 s on 16 vCPUs (AMD EPYC)."]}